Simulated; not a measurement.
{"formula": "Hf3GeO8", "space_group": "I-42m", "property": "point defect", "of": {"defect": "Nb on Hf's site", "site": ["Hf", "4d", 0, 0.5, 0.25]}, "method": {"name": "DD-RSH-CAM supercell at one k-point, with the atoms held where r²SCAN left them after a search in PBEsol, and corrected for its size", "program": "VASP 6.6.1, with our DFT code for the band gap and the permittivities, and pydefect 0.10.1 for the correction", "known_error": "Seventeen donors' levels were 0.19 eV from measured ones on average, but the six deeper than 0.1 eV were 0.4 off and the worst 1.7."}, "notes": ["Where Nb has a partly filled d or f shell, its levels are less sure, since its structures and spins are r²SCAN's, and a hybrid too can misplace such a shell.", "Each charge's spin was chosen in PBEsol, at a k-point that splits degenerate levels, so a higher one may be the true one. Only the nearest neighbours are listed, so longer bonds may be left out.", "The remaining notes are on the crystal's structure and ground state.", "The gap in r²SCAN is typically 20 to 30% too narrow, by our tests."], "caution": "Some of these results are doubtful; see the notes after them.", "values": {"host_band_gap_eV": 7.51, "stable_charges": null, "transition_levels": [{"charges": "+1/0", "above_valence_band_eV": 4.25, "below_conduction_band_eV": 3.26}, {"charges": "0/-1", "above_valence_band_eV": 4.93, "below_conduction_band_eV": 2.58}, {"charges": "-1/-3", "above_valence_band_eV": null, "below_conduction_band_eV": null}]}, "structure": {"cell": {"a": 4.984, "c": 10.442}, "sites": [["Hf", "2a", 0, 0, 0], ["Hf", "4d", 0, 0.5, 0.25], ["Ge", "2b", 0, 0, 0.5], ["O", "8i", 0.1966, 0.1966, 0.1599], ["O", "8i", 0.2148, 0.2148, 0.4113]], "relaxed_in": "r²SCAN", "starting_structure": "a calculated one from the Materials Project"}, "ground_state": {"method": "r²SCAN", "program": "our DFT code", "energy_above_hull_meV_per_atom": 12, "magnetic_order": "none"}, "notes_on_the_results": {"notes": ["Charges from +1 to −3 were calculated, in a supercell of 60 atoms whose images lie 9.5 Å apart. There, at one mean-value k-point, away from Γ, VASP relaxed 19 defect structures with PBEsol, and then, with r²SCAN, the best at each charge that the defect held. A relaxation stops, often at its first step in the second functional, once it is predicted to gain under 4 meV more in the first or 8 meV in the second, and that gain is counted. One that runs out of steps may have up to 50 meV left. The size correction (after Kumagai and Oba) uses a static permittivity of 15 to 26 by axis. Of two sites it is on the one that is lowest at a charge of +1, by 0.53 eV in PBEsol. Its other charges were started only there, and on another site its levels may differ.", "VASP then ran DD-RSH-CAM on five of the defect's structures and on the perfect cell, with the atoms held. Those are the states that were stable in r²SCAN or might become so, and the hybrid hasn't tested any other charge. The valence-band top is the perfect cell's highest level, moved by r²SCAN's step from its k-point to the true top, and the gap of 7.5 eV is DD-RSH-CAM's by our DFT code. These values leave out spin–orbit coupling, which narrows the ground state's gap by 0.04 eV. DD-RSH-CAM's share of exact exchange falls from 100% at short range to 22% at long range, which is the inverse of the crystal's electronic permittivity, and is half way between at 0.3 Å. Where a band edge is made of d levels whose shell isn't full, DD-RSH-CAM's gap can be far too wide: by 1 to 3 eV in the monoxides from MnO to NiO (Liu et al., 2020, J. Phys.: Condens. Matter 32, 015502). In our tests it is 0.7 eV too wide in TiO₂, whose shell is empty, and in LiCoO₂, whose cobalt has no moment, it is 6.5 eV where HSE06 gives 4.2.", "The study in r²SCAN has these doubts. At a charge of −3, but for the move of the conduction-band bottom to HSE06's, electrons are bound hardly more deeply than in the perfect crystal, if at all, and may lie on the host. So that charge isn't counted. Whether a charge more negative than −1 is stable isn't known, since that turns on an energy that this method can't give. The hybrid ran only on its structures, so a level beside a charge of −3 isn't settled here either.", "As the Fermi level rises through the gap, the defect's charge seems to go from +1 to 0, then −1, then −3. (+1/0) lies 4.25 eV above the valence-band top and 3.26 eV below the conduction-band bottom. (0/−1) lies 4.93 eV above the valence-band top and 2.58 eV below the conduction-band bottom. (−1/−3) isn't settled, and came out 6.25 eV above the valence-band top and 1.26 eV below the conduction-band bottom. It takes more than one electron at once (negative U), and there the charge −2 lies 0.98 eV higher.", "Counting from the valence-band top, the study from r²SCAN's energies, in HSE06's gap of 6.4 eV, has (+1/0) at 3.90 eV; (0/−1) at 4.45 eV; (−1/−3) at 5.39 eV. That puts (+1/0) 2.48 eV, (0/−1) 1.93 eV and (−1/−3) 0.99 eV below HSE06's conduction-band bottom. Not all of that study's levels are settled.", "At a charge of +1, it has 8 O at 1.94 to 2.48 Å, where Hf had 8 O at 2.03 to 2.45 Å. At a charge of 0, with one unpaired electron and 94% of the atoms' spin on one Nb, it has 8 O at 2.01 to 2.55 Å, where Hf had 8 O at 2.03 to 2.45 Å. At a charge of −1, with two unpaired electrons and 94% of the atoms' spin on one Nb, it has 8 O at 2.13 to 2.48 Å, where Hf had 8 O at 2.03 to 2.45 Å. At a charge of −3, with two unpaired electrons and 93% of the atoms' spin on one Nb, it has 8 O at 2.11 to 2.53 Å, where Hf had 8 O at 2.03 to 2.45 Å.", "At a charge of −3, DD-RSH-CAM leaves a force of 0.7 eV/Å, net of any in the perfect cell, on an atom, so that state might gain up to some tenths of an eV by relaxing."]}, "run_times": {"this_property": ["Our DFT code, r²SCAN DFPT permittivity and Born charges with their ground state (12 atoms, 75 k-points, further k-points of its own for the field's response): 17 s on 4 vCPUs (Intel Xeon 6975P-C).", "Our DFT code, RPA@r²SCAN dielectric matrix at one q-point with its ground state (12 atoms, 9 k-points, 1,164 empty bands, 150 eV screening cutoff): 25 s on 16 vCPUs (AMD EPYC).", "Our DFT code, DD-RSH-CAM single point (12 atoms, 75 k-points): 24 s on 16 vCPUs (AMD EPYC).", "Our DFT code, DD-RSH-CAM's screened stand-in single point with band energies (12 atoms, 75 k-points, bands at 6 k-points): 72 s on 16 vCPUs (AMD EPYC).", "Our DFT code, HSE06 single point with band energies (12 atoms, 75 k-points, bands at 6 k-points): 70 s on 16 vCPUs (AMD EPYC).", "Our DFT code, r²SCAN single point with band energies (12 atoms, 147 k-points, bands at 4 k-points): 12 s on 4 vCPUs (Intel Xeon Platinum 8259CL).", "Our DFT code, r²SCAN DFPT Γ-point phonons, permittivity and Born charges with their ground state (12 atoms, 75 k-points, further k-points of its own for the field's response): 65 s on 4 vCPUs (Intel Xeon 6975P-C).", "pydefect, finite-size charge corrections, 25 runs: 1 to 4 s each on 4 vCPUs, summing to 68 s.", "Its runs, timed or not, include those on the perfect crystal, and the semilocal search for the defect's structures."]}}